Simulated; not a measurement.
{"formula": "Sc4Co2NiGa", "space_group": "R-3m", "property": "magnetic moments under pressure", "method": {"name": "r²SCAN, from cells of slightly less and more volume with the shape and atoms relaxed, at 0 K", "program": "dft", "known_error": "In our tests of r²SCAN on three strongly magnetic metals, the net moment's fall with pressure was within 12% of the measured one in two of them, but three times too small in YFe₂, and in 29 crystals whose d ln m/d ln V was 1 or more, another meta-GGA found no magnetic order in half, and typically differed by a factor of two in the rest."}, "notes": ["The remaining notes are on the crystal's structure and ground state.", "r²SCAN puts the magnetic metals Cr, Fe and Co too low in energy beside many of their compounds, so one that has been made can seem unstable, most of all where that element is among its competing phases.", "r²SCAN can give a metal moments that are too large, or that the real one lacks, and can choose the wrong order."], "values": {"log_moment_slope_with_log_volume": 1.23, "hydrostatic_bulk_modulus_GPa": 98.4}, "structure": {"cell": {"a": 4.537, "c": 22.268}, "sites": [["Sc", "6c", 0, 0, 0.1215], ["Sc", "6c", 0, 0, 0.3723], ["Co", "6c", 0, 0, 0.2485], ["Ni", "3a", 0, 0, 0], ["Ga", "3b", 0, 0, 0.5]], "relaxed_in": "r²SCAN", "starting_structure": "a calculated one from the Alexandria database"}, "ground_state": {"method": "r²SCAN", "program": "dft", "energy_above_hull_meV_per_atom": 18, "magnetic_order": "ferromagnetic"}, "notes_on_the_results": {"notes": ["With 2% less and more volume (steps of 0.02 in ln V), and the shape and atoms relaxed, in the same magnetic order, the pressure changes by +2.05 and −1.89 GPa, which is a bulk modulus of 98.4 GPa. Each 1% of volume changes a by 0.33% and c by 0.34%.", "The integral of the spin density's size, which is 0.71 μB per atom, changes by −2.51% when squeezed and by +2.40% when stretched, so d ln m/d ln V is 1.23. The net moment changes by −0.027 and +0.030 μB per formula unit."]}, "run_times": {"this_property": ["r²SCAN relaxation in a fixed cell, 5 runs (8 atoms, 864 k-points, spin-polarised): from 12 s (1 step) to 23 s (2 steps) on 16 vCPUs, summing to 86 s."]}}